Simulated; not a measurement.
{"formula": "Sc3P", "space_group": "Pnma", "property": "surface energy and work function", "of": {"face": "(1 0 0)", "terminations": ["Sc, with Sc at 0.36 Å beneath it as cut", "P, with 2 Sc at 0.33 Å beneath it as cut"]}, "method": {"name": "r²SCAN on a slab", "program": "dft", "known_error": "In our r²SCAN tests, work functions were 0.2 eV too low on average and up to 0.7 (37 faces of 16 crystals), and five elements' mean surface energies within 21% of measurement; compounds' are untested."}, "notes": ["The surface stress is rough: in our test on one face of a metal, it went from 0.8 to 1.9 N/m with the mesh and the thickness.", "The slab's two sides differ, so its energy and stress are their means, and any pair of numbers is in the order of the terminations.", "The slab is bare and stoichiometric. A learned potential (PET-OMat) chose its cut and starting positions, from which r²SCAN relaxed it, with its middle held. A reconstruction may have been missed, and no other thickness was tried."], "structure": {"cell": {"a": 6.788, "b": 8.436, "c": 5.767}, "sites": [["Sc", "4c", 0.0268, 0.25, 0.1419], ["Sc", "8d", 0.1752, 0.0505, 0.6503], ["P", "4c", 0.3734, 0.25, 0.9279]], "relaxed_in": "r²SCAN", "starting_structure": "a calculated one from the Materials Project", "slab": {"atoms": 32, "thickness_A": 13.6, "surface_cell": {"a": 5.77, "b": 8.44, "gamma": 90.0}}}, "values": {"mean_surface_energy_J_per_m2": 1.56, "work_function_eV": [2.95, 3.1], "mean_tensile_surface_stress_averaged_over_directions_N_per_m": 1.2, "outer_atoms_move_out_from_slab_middle_A": [{"Sc": -0.25}, {"P": -0.12}]}, "ground_state": {"method": "r²SCAN", "program": "dft", "energy_above_hull_meV_per_atom": 0, "magnetic_order": "none"}, "notes_on_the_results": {"notes": ["The cut breaks 37.0 Sc–Sc (3.06 to 3.62 Å) and 12.3 Sc–P (2.66 to 2.69 Å) bonds per nm², besides 2.1 Sc–P (3.45 Å) contacts, for the two new faces together.", "Another cut of this face gives 1.57 J/m², as the mean of its two sides.", "Another cut of this face gives 1.62 J/m²."]}, "run_times": {"this_property": ["The learned potential PET-OMat, first guess at the structure, which DFT may not use (16 atoms): 12 s on 4 vCPUs (AMD EPYC).", "The learned potential PET-OMat, screening and relaxations of candidate slabs, 4 runs (at most 112 atoms): from 34 s (1 face) to 3.5 min (13 faces) on 16 vCPUs, summing to 5.8 min.", "r²SCAN relaxation in a fixed cell, 6 runs (cell with vacuum): from 43 s (32 atoms, 42 k-points, 4 steps) to 4.1 min (64 atoms, 20 k-points, 6 steps) on 16 vCPUs (AMD EPYC), summing to 8.6 min.", "r²SCAN single point, 10 runs: from 24 s (16 atoms, 640 k-points) to 3.0 min (64 atoms, 35 k-points, cell with vacuum) on 16 vCPUs (AMD EPYC), summing to 9.0 min.", "Together these used 6.3 vCPU-hours.", "These runs were for 6 cuts of its faces together."]}}